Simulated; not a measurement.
{"formula": "TaB2", "space_group": "I4_1/amd", "property": "shifts of the vibrations at Γ with pressure", "method": {"name": "harmonic modes at Γ, from force constants by perturbation theory in r²SCAN, in cells with 2% less and more volume, with the shape and atoms relaxed", "program": "The DFT code, with our own scripts for the modes and their slopes", "known_error": "In our only test on a metal, Sb, the slope was nearly twice the measured one, while in 14 insulators without moments, half of 62 measured slopes, all under 10 cm⁻¹ per GPa, were met within 0.4."}, "notes": ["A Grüneisen parameter is −d ln ν/d ln V, and a slope is that times the frequency over the bulk modulus, both at zero pressure and 0 K.", "In our tests, two codes' Grüneisen parameters differed by up to 0.15 for lines above 170 cm⁻¹, and mostly by up to 0.4 for those from 90 to 150, and none under 90 was compared. For a line near 90 cm⁻¹ that pressure softens fast, they were −5.9 and −4.4.", "In our tests on 20 non-magnetic metals in r²SCAN, 1.5 times the k-points along each axis changed the highest line's Grüneisen parameter by 3% or less in 18, and by 10 and 14% in the other two.", "The k-points can move a metal's low modes far: in our tests a denser mesh raised one by half in one metal, and made a large imaginary one real in another.", "The values leave out spin–orbit coupling."], "caution": "Some of these results are doubtful; see the notes after them.", "structure": {"origin_choice": 2, "cell": {"a": 3.189, "c": 10.739}, "sites": [["Ta", "4a", 0, 0.75, 0.125], ["B", "8e", 0, 0.25, 0.2917]], "relaxed_in": "r²SCAN", "starting_structure": "a calculated one from the Alexandria database"}, "values": {"highest_mode_slope_cm-1_per_GPa": 3.9, "highest_mode_gruneisen_parameter": 1.59, "least_gruneisen_parameter_of_modes_from_50_cm-1": 1.22, "modes": [{"frequency_cm-1": 142, "symmetry": "Eg", "allowed_in": "Raman", "gruneisen_parameter": 2.4, "slope_cm-1_per_GPa": 1.1, "kinetic_energy_and_motion": "Ta 99%"}, {"frequency_cm-1": 173, "symmetry": "B1g", "allowed_in": "Raman", "gruneisen_parameter": 2.25, "slope_cm-1_per_GPa": 1.2, "kinetic_energy_and_motion": "Ta 100%"}, {"frequency_cm-1": 420, "symmetry": "Eu", "allowed_in": "infrared", "gruneisen_parameter": 1.93, "slope_cm-1_per_GPa": 2.5, "kinetic_energy_and_motion": "B 92%"}, {"frequency_cm-1": 430, "symmetry": "A2u", "allowed_in": "infrared", "gruneisen_parameter": 1.85, "slope_cm-1_per_GPa": 2.5, "kinetic_energy_and_motion": "B 89%"}, {"frequency_cm-1": 540, "symmetry": "Eg", "allowed_in": "Raman", "gruneisen_parameter": 1.58, "slope_cm-1_per_GPa": 2.7, "kinetic_energy_and_motion": "B 100%"}, {"frequency_cm-1": 558, "symmetry": "Eu", "allowed_in": "infrared", "gruneisen_parameter": 1.48, "slope_cm-1_per_GPa": 2.6, "kinetic_energy_and_motion": "B 98%"}, {"frequency_cm-1": 676, "symmetry": "B1g", "allowed_in": "Raman", "gruneisen_parameter": 1.22, "slope_cm-1_per_GPa": 2.6, "kinetic_energy_and_motion": "B 100%"}, {"frequency_cm-1": 683, "symmetry": "Eg", "allowed_in": "Raman", "gruneisen_parameter": 2.1, "slope_cm-1_per_GPa": 4.5, "kinetic_energy_and_motion": "B 100%; stretches B–B"}, {"frequency_cm-1": 763, "symmetry": "B2u", "allowed_in": "neither Raman nor infrared", "gruneisen_parameter": 1.42, "slope_cm-1_per_GPa": 3.4, "kinetic_energy_and_motion": "B 100%; stretches B–B"}, {"frequency_cm-1": 770, "symmetry": "A1g", "allowed_in": "Raman", "gruneisen_parameter": 1.59, "slope_cm-1_per_GPa": 3.9, "kinetic_energy_and_motion": "B 100%; stretches B–B"}], "bulk_modulus_GPa": 319, "percent_change_of_axes_for_1_percent_of_volume": {"a": 0.35, "c": 0.3}}, "measured": ["Measured on TaB2 (AlB2-type hexagonal, P6/mmm): bulk modulus 336.3 GPa (powder, equation of state from high-pressure X-ray diffraction)."], "ground_state": {"method": "r²SCAN", "program": "dft", "energy_above_hull_meV_per_atom": 75, "magnetic_order": "none"}, "notes_on_the_results": {"notes": ["If it's really a metal, free electrons largely hide the infrared lines.", "A separate calculation of its harmonic spectrum, by frozen waves, found no imaginary mode at its own wavevectors.", "The remaining notes are on the crystal's structure and ground state.", "Another structure of this formula, a measured one (COD 1510838) in space group P6/mmm, lies 11 meV per atom below the crystal."]}, "run_times": {"this_property": ["r²SCAN relaxation in a fixed cell, 5 runs (6 atoms, 1,728 k-points): from 4 s (3 steps) to 6 s (1 step) on 16 vCPUs, summing to 23 s.", "r²SCAN DFPT Γ-point phonons with their ground state, 3 runs (6 atoms, 1,728 k-points): 2.5 to 2.7 min each on 16 vCPUs (AMD EPYC), summing to 7.8 min.", "Together these used 2.2 vCPU-hours."]}}